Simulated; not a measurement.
{"series": "Core levels after a step on several surfaces: first ZrCl₄ binds at X–H and loses Cl as HCl; and in this step H₂O replaces the grafted group's Cl with OH, releasing HCl", "what_changes": "the surface", "about": "These values are gathered from the members' own records, and the series may have further members that aren't given here. A pair of members is compared in the methods that have both. The methods disagree on it if two put it in opposite orders, each by more than any stated margin, and it's otherwise too close to tell if one is within that margin. Signs are counted likewise. A percentage is null where the mean size is within the margin. Agreement between methods doesn't show that they're right.", "quantities": [{"quantity": "Zr 3d5/2 binding energy from the clean face's vacuum level, in eV", "methods_and_checks": ["Plane-wave PAW DFT in VASP 6.6.1, as the difference of total energies with and without a core hole, corrected on a surface for the hole's periodic images. Each functional takes the same structure, which r²SCAN+rVV10 in our DFT code relaxed, mostly from a learned potential's proposal. Each element's binding energies are tied to one measured line, so the functionals' agreement on their size shows little, and it's their changes between members that test them. The runs have a frozen core, and on our test molecules r²SCAN's 2p shifts of Al, Si, P and S were on average 6 to 7% larger than all-electron PySCF's, by up to 0.6 eV, and some metals' were off by as large a share or more. A small shift whose initial- and final-state parts nearly cancel can be off by a larger one. A member with unlike atoms of an element gives the sort that its note names. Unless the quantity names an element, that atom can be of another element from one member to the next, as the one that binds comes first. Outside metals each face has its own zero, its vacuum level, so a change of binding energy between faces includes that of their potentials, and spectra wouldn't show it as it stands. Members can differ in their site and coverage, and their own records have the known errors."], "members": [{"member": "amorphous InGaZnO₄ with 6.9 OH per nm²", "note": "3d5/2 of Zr in Cl2HOZr, bonded to O and 2 Cl, and to 2 O of the surface; its own record has a doubt; its sort is unchecked against measurements", "r²SCAN": 186.29, "HSE06": 186.37, "PBEsol": 185.91}, {"member": "α-cristobalite SiO₂(101) with 4.9 single silanols per nm²", "note": "3d5/2 of Zr in Cl2HOZr, bonded to O and 2 Cl, and to 2 O of the surface; its sort is unchecked against measurements", "r²SCAN": 187.94, "HSE06": 187.98, "PBEsol": 187.54}], "agreement": {"margin": 0.1, "all methods": {"on_each_member's_sign": {"agree": 2, "disagree": 0}, "on_each_pair's_order": {"agree": 1, "disagree": 0}}, "HSE06 against r²SCAN": {"on_each_member's_sign": {"agree": 2, "disagree": 0}, "on_each_pair's_order": {"agree": 1, "disagree": 0}, "mean_difference": 0.06, "mean_absolute_difference_as_percent_of_the_mean_size": 0.0, "mean_absolute_difference_in_changes_between_members_as_percent_of_their_mean_size": 2.4}, "PBEsol against r²SCAN": {"on_each_member's_sign": {"agree": 2, "disagree": 0}, "on_each_pair's_order": {"agree": 1, "disagree": 0}, "mean_difference": -0.39, "mean_absolute_difference_as_percent_of_the_mean_size": 0.2, "mean_absolute_difference_in_changes_between_members_as_percent_of_their_mean_size": 1.2}}}, {"quantity": "O 1s binding energy from the clean face's vacuum level, in eV", "methods_and_checks": ["Plane-wave PAW DFT in VASP 6.6.1, as the difference of total energies with and without a core hole, corrected on a surface for the hole's periodic images. Each functional takes the same structure, which r²SCAN+rVV10 in our DFT code relaxed, mostly from a learned potential's proposal. Each element's binding energies are tied to one measured line, so the functionals' agreement on their size shows little, and it's their changes between members that test them. The runs have a frozen core, and on our test molecules r²SCAN's 2p shifts of Al, Si, P and S were on average 6 to 7% larger than all-electron PySCF's, by up to 0.6 eV, and some metals' were off by as large a share or more. A small shift whose initial- and final-state parts nearly cancel can be off by a larger one. A member with unlike atoms of an element gives the sort that its note names. Unless the quantity names an element, that atom can be of another element from one member to the next, as the one that binds comes first. Outside metals each face has its own zero, its vacuum level, so a change of binding energy between faces includes that of their potentials, and spectra wouldn't show it as it stands. Members can differ in their site and coverage, and their own records have the known errors."], "members": [{"member": "amorphous InGaZnO₄ with 6.9 OH per nm²", "note": "1s of O in Cl2HOZr, bonded to H and Zr, and to In of the surface; its own record has a doubt; its sort is unchecked against measurements", "r²SCAN": 536.18, "HSE06": 536.22, "PBEsol": 536.15}, {"member": "α-cristobalite SiO₂(101) with 4.9 single silanols per nm²", "note": "1s of O in Cl2HOZr, bonded to H and Zr; its sort is unchecked against measurements", "r²SCAN": 536.93, "HSE06": 536.92, "PBEsol": 536.94}], "agreement": {"margin": 0.1, "all methods": {"on_each_member's_sign": {"agree": 2, "disagree": 0}, "on_each_pair's_order": {"agree": 1, "disagree": 0}}, "HSE06 against r²SCAN": {"on_each_member's_sign": {"agree": 2, "disagree": 0}, "on_each_pair's_order": {"agree": 1, "disagree": 0}, "mean_difference": 0.015, "mean_absolute_difference_as_percent_of_the_mean_size": 0.0, "mean_absolute_difference_in_changes_between_members_as_percent_of_their_mean_size": 6.7}, "PBEsol against r²SCAN": {"on_each_member's_sign": {"agree": 2, "disagree": 0}, "on_each_pair's_order": {"agree": 1, "disagree": 0}, "mean_difference": -0.01, "mean_absolute_difference_as_percent_of_the_mean_size": 0.0, "mean_absolute_difference_in_changes_between_members_as_percent_of_their_mean_size": 5.3}}}, {"quantity": "Cl 2p3/2 binding energy from the clean face's vacuum level, in eV", "methods_and_checks": ["Plane-wave PAW DFT in VASP 6.6.1, as the difference of total energies with and without a core hole, corrected on a surface for the hole's periodic images. Each functional takes the same structure, which r²SCAN+rVV10 in our DFT code relaxed, mostly from a learned potential's proposal. Each element's binding energies are tied to one measured line, so the functionals' agreement on their size shows little, and it's their changes between members that test them. The runs have a frozen core, and on our test molecules r²SCAN's 2p shifts of Al, Si, P and S were on average 6 to 7% larger than all-electron PySCF's, by up to 0.6 eV, and some metals' were off by as large a share or more. A small shift whose initial- and final-state parts nearly cancel can be off by a larger one. A member with unlike atoms of an element gives the sort that its note names. Unless the quantity names an element, that atom can be of another element from one member to the next, as the one that binds comes first. Outside metals each face has its own zero, its vacuum level, so a change of binding energy between faces includes that of their potentials, and spectra wouldn't show it as it stands. Members can differ in their site and coverage, and their own records have the known errors."], "members": [{"member": "amorphous InGaZnO₄ with 6.9 OH per nm²", "note": "2p3/2 of Cl in Cl2HOZr, bonded to Zr; its own record has a doubt; its sort is unchecked against measurements", "r²SCAN": 202.89, "HSE06": 202.95, "PBEsol": 202.92}, {"member": "α-cristobalite SiO₂(101) with 4.9 single silanols per nm²", "note": "2p3/2 of Cl in Cl2HOZr, bonded to Zr; its sort is unchecked against measurements", "r²SCAN": 204.17, "HSE06": 204.21, "PBEsol": 204.2}], "agreement": {"margin": 0.1, "all methods": {"on_each_member's_sign": {"agree": 2, "disagree": 0}, "on_each_pair's_order": {"agree": 1, "disagree": 0}}, "HSE06 against r²SCAN": {"on_each_member's_sign": {"agree": 2, "disagree": 0}, "on_each_pair's_order": {"agree": 1, "disagree": 0}, "mean_difference": 0.05, "mean_absolute_difference_as_percent_of_the_mean_size": 0.0, "mean_absolute_difference_in_changes_between_members_as_percent_of_their_mean_size": 1.6}, "PBEsol against r²SCAN": {"on_each_member's_sign": {"agree": 2, "disagree": 0}, "on_each_pair's_order": {"agree": 1, "disagree": 0}, "mean_difference": 0.03, "mean_absolute_difference_as_percent_of_the_mean_size": 0.0, "mean_absolute_difference_in_changes_between_members_as_percent_of_their_mean_size": 0.0}}}, {"quantity": "shift from the substrate's own line, of a surface atom that the species has changed, in eV", "methods_and_checks": ["Plane-wave PAW DFT in VASP 6.6.1, as the difference of total energies with and without a core hole, corrected on a surface for the hole's periodic images. Each functional takes the same structure, which r²SCAN+rVV10 in our DFT code relaxed, mostly from a learned potential's proposal. Each element's binding energies are tied to one measured line, so the functionals' agreement on their size shows little, and it's their changes between members that test them. The runs have a frozen core, and on our test molecules r²SCAN's 2p shifts of Al, Si, P and S were on average 6 to 7% larger than all-electron PySCF's, by up to 0.6 eV, and some metals' were off by as large a share or more. A small shift whose initial- and final-state parts nearly cancel can be off by a larger one. A member with unlike atoms of an element gives the sort that its note names. Unless the quantity names an element, that atom can be of another element from one member to the next, as the one that binds comes first. Outside metals each face has its own zero, its vacuum level, so a change of binding energy between faces includes that of their potentials, and spectra wouldn't show it as it stands. Members can differ in their site and coverage, and their own records have the known errors."], "members": [{"member": "amorphous InGaZnO₄ with 6.9 OH per nm²", "note": "1s of surface O bonded to 2 Zn, and to Zr of the species; its own record has a doubt; its sort is unchecked against measurements", "r²SCAN": 0.32, "HSE06": 0.32, "PBEsol": 0.34}, {"member": "α-cristobalite SiO₂(101) with 4.9 single silanols per nm²", "note": "1s of surface O bonded to Si, and to Zr of the species; its sort is unchecked against measurements", "r²SCAN": -1.01, "HSE06": -1.0, "PBEsol": -0.96}], "agreement": {"margin": 0.1, "all methods": {"on_each_member's_sign": {"agree": 2, "disagree": 0}, "on_each_pair's_order": {"agree": 1, "disagree": 0}}, "HSE06 against r²SCAN": {"on_each_member's_sign": {"agree": 2, "disagree": 0}, "on_each_pair's_order": {"agree": 1, "disagree": 0}, "mean_difference": 0.005, "mean_absolute_difference_as_percent_of_the_mean_size": 0.8, "mean_absolute_difference_in_changes_between_members_as_percent_of_their_mean_size": 0.8}, "PBEsol against r²SCAN": {"on_each_member's_sign": {"agree": 2, "disagree": 0}, "on_each_pair's_order": {"agree": 1, "disagree": 0}, "mean_difference": 0.035, "mean_absolute_difference_as_percent_of_the_mean_size": 5.3, "mean_absolute_difference_in_changes_between_members_as_percent_of_their_mean_size": 2.3}}}]}